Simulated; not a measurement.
{"formula": "CsTc(SO4)2", "space_group": "P-3", "property": "effective masses", "method": {"name": "r²SCAN without spin–orbit coupling or phonons, as the bare bands' conductivity masses, averaged over each edge's carriers at 300 K", "program": "The DFT code and BoltzTraP2 26.3.1"}, "notes": ["A carrier's mass is the harmonic mean over directions.", "The distance to the next band is the least at one k-point, among the states within 0.1 eV of the edge.", "The masses are averaged over magnetic domains.", "A density-of-states mass is that of one band with both spins which would hold as many carriers.", "The moments are held in their order, which a real crystal may have lost at 300 K. Another order, even of nearly the same energy, can halve or double a heavy mass.", "Values are capped at 50 mₑ. A heavier mass is only rough, and the interpolation's noise can make it far too light.", "The remaining notes are on the crystal's structure and ground state.", "r²SCAN can choose the wrong magnetic order, or give one to a crystal that really has none."], "caution": "Some of these results are doubtful; see the notes after them.", "values": {"electron_mass_mₑ": 11, "electron_masses_by_direction_mₑ": {"in the ab plane": 7.0, "along c": "over 50"}, "electron_density_of_states_mass_mₑ": 6.2, "effective_density_of_conduction_states_at_300_K_per_cm3": 3.9e+20, "conduction_bottom_at": "M", "distance_to_the_next_conduction_band_of_its_spin_eV": 0.18, "distance_to_the_conduction_bottom_of_the_other_spin_eV": 1.31, "hole_mass_mₑ": 14, "hole_masses_by_direction_mₑ": {"in the ab plane": 9.4, "along c": "over 50"}, "hole_density_of_states_mass_mₑ": 9.0, "effective_density_of_valence_states_at_300_K_per_cm3": 6.8e+20, "valence_top_at": "L", "distance_to_the_next_valence_band_of_its_spin_eV": "over 3", "distance_to_the_valence_top_of_the_other_spin_eV": 0.76}, "structure": {"cell": {"a": 4.876, "c": 8.997}, "sites": [["Cs", "1a", 0, 0, 0], ["Tc", "1b", 0, 0, 0.5], ["S", "2d", "1/3", "2/3", 0.3065], ["O", "2d", "1/3", "2/3", 0.1451], ["O", "6g", 0.061, 0.3644, 0.3615]], "relaxed_in": "r²SCAN", "starting_structure": "a calculated one, made by putting other elements into a structure from the Materials Project or the Crystallography Open Database and relaxing it with the learned potential PET-OMat"}, "ground_state": {"method": "r²SCAN", "program": "dft", "energy_above_hull_meV_per_atom": 21, "magnetic_order": "ferromagnetic", "kind_of_order_is_decided_in_this_method": false}, "notes_on_the_results": {"notes": ["The conduction band comes within 0.02 eV of its bottom at L too.", "Electrons, whose edge lies at M: 7.05 mₑ in the ab plane and 1100 along c, with a harmonic mean of 10.5. Their band comes within 0.02 eV of that edge at L, where the gap counts as direct. Their density-of-states mass, that of one band with both spins which would hold as many carriers as all their valleys do, is 6.22 mₑ. At the edge's own wavevector, the next band of its spin lies 0.36 eV higher. Among the states within 0.1 eV of the edge, that vertical distance falls to about 0.18 eV. The other spin's edge lies about 1.31 eV higher.", "Holes, whose edge lies at L: 9.42 mₑ in the ab plane and 1000 along c, with a harmonic mean of 14.1. Their density-of-states mass, that of one band with both spins which would hold as many carriers as all their valleys do, is 9.05 mₑ. At the edge's own wavevector, the next band of its spin lies 3.32 eV lower. Among the states within 0.1 eV of the edge, that vertical distance falls to about 3.11 eV. The other spin's edge lies about 0.76 eV lower.", "The gap of these bands, 0.71 eV, is well under HSE06's, 2.36, so their edges may be other states than the real ones, or have other shapes.", "The remaining notes are on the crystal's structure and ground state.", "The magnetic order is undecided, since the lowest states are too close to rank with confidence.", "A distortion to a lower symmetry strains the crystal by up to 0.6% and shifts atoms by up to 0.09 Å, which is averaged out in the structure that is given.", "Without a U, the gap in r²SCAN of a compound with moments on an open d shell can be several times too narrow."], "on_the_method": {"known_error": "We have no test on magnets or on bands as narrow as its electrons' and holes', whose masses depend strongly on the functional, and whose real carriers often hop as small polarons."}}, "run_times": {"this_property": ["r²SCAN single point with band energies, 5 runs (12 atoms, 240 k-points, spin-polarised): from 32 s (bands at 320 k-points) to 71 s (bands at 1 k-point) on 16 vCPUs (Intel Xeon), summing to 4.4 min.", "BoltzTraP2, band interpolation and Boltzmann transport (12 atoms, 3 bands, 426 irreducible k-points): 4 s on 4 vCPUs (AMD EPYC).", "Together these used 70 vCPU-minutes."]}}